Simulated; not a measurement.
{"formula": "Cs4TlMn3Br12", "space_group": "Im-3m", "property": "band gap", "method": {"name": "HSE06, without phonons or spin–orbit coupling, but for the values that name the coupling", "program": "dft", "known_error": "In our tests on 44 magnetic insulators of 3d metals, HSE06 missed the measured gap, mostly an edge of absorption, by 0.7 eV on average, and was usually too wide."}, "notes": ["HSE06 can hold up moments and open a false gap in a compound that is really a metal, as many with one d electron or a mixed valence are.", "That is with the moments along c, and is only an estimate, since a magnet's band edges may be other states in the two methods.", "The remaining notes are on the crystal's structure and ground state.", "r²SCAN+U+rVV10 can choose the wrong magnetic order, or give one to a crystal that really has none."], "caution": "The crystal's structure or ground state is in some doubt; see the notes after the results.", "values": {"band_gap_eV": 0.53, "gap_type": null, "least_direct_gap_eV": null, "band_gap_with_spin_orbit_eV": 0.53, "sizes_of_the_largest_moments_within_atomic_spheres_μB": {"Mn": 4.44, "Tl": 0.21}}, "structure": {"cell": {"a": 10.944}, "sites": [["Cs", "8c", 0.25, 0.25, 0.25], ["Tl", "2a", 0, 0, 0], ["Mn", "6b", 0, 0.5, 0.5], ["Br", "12d", 0.25, 0, 0.5], ["Br", "12e", 0.2653, 0, 0]], "relaxed_in": "r²SCAN+U+rVV10 (U = 1.7 eV on Mn)", "starting_structure": "a calculated one from the Alexandria database"}, "ground_state": {"method": "r²SCAN+U+rVV10", "program": "dft", "energy_above_hull_meV_per_atom": 36, "band_gap_eV": 0.19, "band_gap_with_spin_orbit_eV": 0.18, "magnetic_order": "antiferromagnetic"}, "notes_on_the_results": {"notes": ["Whether the gap is direct is left open, since the calculated cell, of 40 atoms, is nearly 8 copies of a smaller one, whose bands it folds together.", "Spin–orbit coupling doesn't change the gap in r²SCAN+U+rVV10 on this structure, and so is taken not to change HSE06's.", "The coupling changes the ground state's gap by at most a third, and on average narrows its direct gaps by under a third of the least one, so the bands are taken not to be inverted by it.", "The remaining notes are on the crystal's structure and ground state.", "The ground state's band edges weren't searched for again with spin–orbit coupling, so its gap with that may be too wide."]}, "run_times": {"this_property": ["HSE06 single point with band energies, 3 runs (40 atoms, 4 k-points, bands at 2 k-points, spin-polarised): 49 to 58 s each on 32 vCPUs (Intel Xeon), summing to 2.8 min.", "PBEsol+U single point, 2 runs (40 atoms, 4 k-points, spin-polarised): 16 to 17 s each on 4 vCPUs (Intel Xeon).", "PBEsol+U search for the lowest filling of the orbitals (40 atoms, 4 k-points, spin-polarised, light settings): 2.4 min on 4 vCPUs (Intel Xeon).", "Together these used 1.7 vCPU-hours."]}}